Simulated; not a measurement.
{"formula": "C2O2Cl4", "space_group": "P2_1/c", "property": "spin–orbit splittings at the band edges", "method": {"name": "r²SCAN with spin–orbit coupling", "program": "dft", "known_error": "In our tests on 11 semiconductors with no atom heavier than tellurium, r²SCAN's split-off energies were typically 5% under the measured ones (in Carrier and Wei, arXiv:cond-mat/0403409), while its gaps are usually too narrow, and its spin splittings have had only one test against measurement (Sakano et al., arXiv:1205.3005)."}, "notes": ["The bands, and so the gap, were made self-consistent with spin–orbit coupling, with no atom moved.", "The crystal has an inversion, which with time reversal keeps every level twofold, so no band's spins are split.", "Coordinates of k are in the reciprocal axes of the conventional cell.", "The remaining notes are on the crystal's structure and ground state.", "In a crystal of molecules, the gap in r²SCAN+rVV10 was typically 35 to 45% narrower than by G₀W₀ in our tests."], "structure": {"cell": {"a": 5.46, "b": 14.031, "c": 8.992, "beta": 113.01}, "sites": [["C", "4e", 0.06, 0.185, 0.4039], ["C", "4e", 0.1368, 0.5457, 0.2484], ["O", "4e", 0.0794, 0.0909, 0.3753], ["O", "4e", 0.1254, 0.7357, 0.1614], ["Cl", "4e", 0.0287, 0.073, 0.7476], ["Cl", "4e", 0.1951, 0.5983, 0.4377], ["Cl", "4e", 0.3575, 0.2797, 0.0537], ["Cl", "4e", 0.4258, 0.5482, 0.2048]], "relaxed_in": "r²SCAN+rVV10", "starting_structure": "a measured one from the Crystallography Open Database"}, "values": {"r²SCAN_gap_without_the_coupling_eV": 5.15, "r²SCAN_gap_with_the_coupling_eV": 5.15, "valence_top_at": "zone-boundary point k = (0.5, 0, 0)", "conduction_bottom_at": "near k = (0.48, 0, −0.48)", "valence_spin_splitting_meV": 0, "valence_spin_splitting_coefficient_α_eV_Å": 0, "conduction_spin_splitting_meV": 0, "conduction_spin_splitting_coefficient_α_eV_Å": 0}, "ground_state": {"method": "r²SCAN+rVV10", "program": "dft", "energy_above_hull_meV_per_atom": 91, "magnetic_order": "none"}, "notes_on_the_results": {"notes": ["Without the coupling, neither edge is a threefold level that lies clear of the other bands, so no split-off energy is given.", "The remaining notes are on the crystal's structure and ground state.", "Its volume ends 5% smaller than in the measured structure from which it began. The calculation leaves out thermal and zero-point expansion.", "An estimate puts this formula's other structure higher. It rests on a stored DFT result in the DFT code's r²SCAN, shifted by a fit to the scale of the DFT code's r²SCAN+rVV10. Only the shift depends on a structure that a learned potential relaxed."]}, "run_times": {"this_property": ["r²SCAN single point (32 atoms, 16 k-points): 15 s on 4 vCPUs (Intel Xeon).", "r²SCAN single point (32 atoms, 72 k-points): 11 s on 16 vCPUs (AMD EPYC).", "r²SCAN single point with band energies, 2 runs (32 atoms, 16 k-points): 12 s (bands at 43 k-points) and 15 s (bands at 93 k-points) on 16 vCPUs (AMD EPYC).", "r²SCAN+SOC single point with band energies (32 atoms, 16 k-points, with a search for the band edges over many further k-points): 15 s on 16 vCPUs (AMD EPYC).", "Together these used 15 vCPU-minutes."]}}